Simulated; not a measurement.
{"formula": "Y3Fe2CoNi6", "space_group": "R-3m", "property": "orbital make-up of the electronic states", "method": {"name": "r²SCAN, with Löwdin's projections of the states", "program": "our DFT code", "known_error": "In our tests on 61 crystals, our DFT code and VASP agreed within 0.05 eV on a centre and 1 point on a share nine times in ten, but another choice of orbitals often changes a share by 10 to 60% of itself, and typically moves a centre by 0.1 eV, or by 0.3 for an early metal's d and 0.7 for a metal's p."}, "notes": ["Our DFT code projects the states on free atoms' orbitals, made orthogonal by Löwdin's method, and our own script averages over energy, so counts and shares are approximate.", "A shell's centre is the mean energy of the middle 80% of its filled states, over all its element's atoms, and its marks are the means around their 10% and 90% points. Its count includes its share of the bonds, so a formally empty shell has one too.", "Energies are from the Fermi level, and states are counted down to −12 eV, or −17 for Y 4d. A shell may have gaps between its marks, so its centre is a mean and needn't be a level. Weight in a distant band can pull a mark far out, and the centre too.", "Densities of states are of both spins, and are converged to about 5%, except beside narrow peaks and in dips. Those at the Fermi level are averaged over about 0.1 eV, so beside a steep edge they take in its tail.", "The rest of the states lies in shells that aren't named, such as most elements' outer s, or in no orbital, as between the atoms. Most metals' empty p shells aren't projected on, so their neighbours' counts and shares take in part of that weight.", "The d shell of Y is wide enough to take in part of the neighbours' states, so its weight in the filled states and at the Fermi level can be too high.", "The remaining notes are on the crystal's structure and ground state.", "r²SCAN puts the magnetic metals Cr, Fe and Co too low in energy beside many of their compounds, so one that has been made can seem unstable, most of all where that element is among its competing phases.", "r²SCAN can give a metal moments that are too large, or that the real one lacks, and can choose the wrong order."], "structure": {"cell": {"a": 5.032, "c": 24.006}, "sites": [["Y", "3a", 0, 0, 0], ["Y", "6c", 0, 0, 0.1388], ["Fe", "6c", 0, 0, 0.3326], ["Co", "3b", 0, 0, 0.5], ["Ni", "18h", 0.166, 0.834, 0.4143]], "relaxed_in": "r²SCAN", "starting_structure": "a calculated one from the Open Quantum Materials Database"}, "values": {"filled_shells": {"Y 4d": {"electrons_per_atom": 2.3, "centre_eV": -2.57, "lower_mark_eV": -4.8, "upper_mark_eV": -0.5}, "Fe 3d": {"electrons_per_atom": 6.7, "centre_eV": -3.19, "lower_mark_eV": -4.7, "upper_mark_eV": -0.9}, "Co 3d": {"electrons_per_atom": 7.8, "centre_eV": -2.2, "lower_mark_eV": -3.7, "upper_mark_eV": -0.5}, "Ni 3d": {"electrons_per_atom": 8.8, "centre_eV": -2.16, "lower_mark_eV": -3.6, "upper_mark_eV": -1.0}}, "states_at_the_fermi_level_per_eV_per_atom": 0.58, "mean_states_per_eV_per_atom_in_ranges_from_the_fermi_level": {"−1.5 to 0 eV": 1.16, "−0.3 to 0 eV": 0.78, "0 to 0.3 eV": 0.51, "0 to 1.5 eV": 0.86}, "shares_at_the_fermi_level_percent": {"Ni 3d": 34, "Y 4d": 18, "Fe 3d": 17, "Co 3d": 12, "the rest": 20}, "states_at_the_fermi_level_per_eV_per_atom_of_its_element": {"Y 4d": 0.4, "Fe 3d": 0.58, "Co 3d": 0.79, "Ni 3d": 0.39}}, "ground_state": {"method": "r²SCAN", "program": "our DFT code", "energy_above_hull_meV_per_atom": 67, "magnetic_order": "ferromagnetic"}, "notes_on_the_results": {"notes": ["Within 1.5 eV of the Fermi level the density of states, per eV and atom and averaged over about 0.1 eV, is highest (2.17) at the lower end of that range. Within 1.5 eV of the Fermi level it is lowest (0.47) at +0.10 eV."]}, "run_times": {"this_property": ["Our DFT code, r²SCAN single point with density of states (12 atoms, 8×8×8 k-mesh, 15×15×15 k-mesh for the density of states, spin-polarised): 7.5 min on 4 vCPUs (Intel Xeon)."]}}